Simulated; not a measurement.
{"formula": "Ho5Ni2Sb", "space_group": "I4/mcm", "property": "optical response and colour of a metal", "method": {"name": "r²SCAN", "program": "our DFT code", "known_error": "In our tests on 21 metals, its reflectance near 633 nm missed the measured one by 4 percentage points in the median, but by 19 to 28 in copper, TiN and AuAl₂, and in an earlier test by 38 in VN."}, "notes": ["The spectrum is that of independent particles, without local fields or spin–orbit coupling. The free electrons' damping isn't calculated, but taken as 0.1 eV. The transitions between bands are smeared by 0.1 eV, and their lifetimes, which would smooth peaks and dips, are left out.", "A reflectance is a flat surface's at normal incidence, and the colour is that of its mirror reflection in daylight. They and ε are means over polarisations. The film is free-standing and has that mean ε, and the sunlight is AM1.5G. The sphere is far smaller than the wavelength, and a value for a range is a mean over photon energy.", "The 4f electrons of Ho are held in the core, so every transition from or to them is missing.", "The lowest plasmon is taken as the first energy at which ε₁ rises through zero with an ε₂ under 2, or under 5 if that zero is sharp. The strongest peak of energy loss can lie far higher. Over 8 eV ε₁ often grazes zero, so the plasmon can be many eV wide, and another zero could have counted. Its energy hasn't been tested against measurement.", "The remaining notes are on the crystal's structure and ground state.", "Ho is calculated as trivalent, with its 4f electrons held in the core, so their moment and levels are left out. Its PAW file is pslibrary's, regenerated with an added f projector that was set by agreement with VASP.", "The ground state's values with spin–orbit coupling are our DFT code's without it, plus the changes that VASP finds in r²SCAN, since our DFT code can't add it with our PAW files that hold 4f electrons in the core."], "structure": {"cell": {"a": 7.58, "c": 13.132}, "sites": [["Ho", "4c", 0, 0, 0], ["Ho", "16l", 0.1564, 0.6564, 0.136], ["Ni", "8h", 0.3691, 0.8691, 0], ["Sb", "4a", 0, 0, 0.25]], "relaxed_in": "r²SCAN", "starting_structure": "a measured one from the Crystallography Open Database"}, "values": {"unscreened_plasma_energy_of_free_electrons_eV": 2.14, "least_unscreened_plasma_energy_over_polarisations_eV": 2.09, "polarisation_of_plasmon_and_onset": "none, as they are those of the mean ε", "lowest_plasmon_eV": 14.3, "interband_onset_eV": null, "reflectance_percent": {"450 nm": 44, "550 nm": 52, "633 nm": 54, "650 nm": 53}, "permittivity_at_633_nm": {"ε1": -1.8, "ε2": 17}, "interband_ε2": {"0.5 eV": 69, "0.75 eV": 49, "1 eV": 34, "1.25 eV": 27, "1.5 eV": 23, "2 eV": 17, "3 eV": 11, "5 eV": 7.2}, "plasmonic_quality_−ε1/ε2_at_633_nm": 0.11, "colour_CIELAB": {"L*": 77, "a*": 0, "b*": 7, "C*": 7}, "sunlight_absorbed_by_an_opaque_piece_percent": 44, "daylight_through_a_10_nm_film_percent": 30, "width_of_hyperbolic_range_eV": 0.0, "absorption_of_a_small_sphere_in_water_um2_per_um3": {"400 to 700 nm": 20, "700 to 1350 nm": 5.9}, "mean_interband_ε2_from_800_to_2500_nm": 38}, "ground_state": {"method": "r²SCAN", "program": "our DFT code", "energy_above_hull_meV_per_atom": 9, "magnetic_order_without_4f_moments": "none"}, "notes_on_the_results": {"notes": ["The free electrons' plasma energy is 2.14 eV (2.1 across c and 2.2 along c). The mean ε₁ first rises through zero at 0.39 eV, but with an ε₂ of 81 that is too damped to count as a plasmon. The lowest zero that is sharp, or has little loss, is the plasmon at 14.30 eV.", "The mean ε₂ of the transitions between bands is already over 1 at 0.3 eV, the lowest energy that is looked at, so no onset is given. A clear window, in which it stays under 1 just above the plasmon, is looked for only where the plasmon lies under 5 eV.", "At 633 nm, by axis, ε is −2.9 + 17i across c and 0.34 + 18i along c. Depending on the polarisation, it reflects 54% across c and 52% along c, a contrast of 3 points by the unrounded values.", "The absorption of a small sphere of it in water has no strong, clear peak between 0.5 and 5 eV, but rises to 69 μm² per μm³ by 5 eV. The sphere's plasmon needs ε₁ near −3.5 and a small ε₂.", "From 3.02 eV to 4.10 eV, ε₁ is negative for one polarisation and positive for another, and that is the widest of several such stretches. But to count as hyperbolic it has to be larger in size than ε₂ in both, and no such range is 0.05 eV wide. Within that stretch it comes nearest at 3.24 eV, where ε is −1.2 + 9.1i across c and 1.1 + 8.6i along c."]}, "run_times": {"this_property": ["Our DFT code, r²SCAN single point with independent-particle optics (16 atoms, 200 k-points, 175 empty bands): 63 min on 4 vCPUs (AMD EPYC)."]}}